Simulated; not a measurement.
{"formula": "Sc3ZnC2", "space_group": "P6_3/mmc", "property": "magnetic moments under pressure", "method": {"name": "r²SCAN, from cells of slightly less and more volume with the shape and atoms relaxed, at 0 K", "program": "dft", "known_error": "In our tests of r²SCAN on three strongly magnetic metals, the net moment's fall with pressure was within 12% of the measured one in two of them, but three times too small in YFe₂, and in 29 crystals whose d ln m/d ln V was 1 or more, another meta-GGA found no magnetic order in half, and typically differed by a factor of two in the rest."}, "caution": "The crystal's structure or ground state is in some doubt; see the notes after the results.", "structure": {"cell": {"a": 3.373, "c": 19.318}, "sites": [["Sc", "2a", 0, 0, 0], ["Sc", "4f", "1/3", "2/3", 0.1285], ["Zn", "2b", 0, 0, 0.25], ["C", "4f", "1/3", "2/3", 0.5746]], "relaxed_in": "r²SCAN", "starting_structure": "a calculated one from the Open Quantum Materials Database"}, "values": {"log_moment_slope_with_log_volume": 5.63, "hydrostatic_bulk_modulus_GPa": 74.1}, "ground_state": {"method": "r²SCAN", "program": "dft", "energy_above_hull_meV_per_atom": 132, "magnetic_order": "ferromagnetic", "kind_of_order_is_decided_in_this_method": false}, "notes_on_the_results": {"notes": ["With 2% less and more volume (steps of 0.02 in ln V), and the shape and atoms relaxed, in the same magnetic order, the pressure changes by +1.72 and −1.24 GPa, which is a bulk modulus of 74.1 GPa. Each 1% of volume changes a by 0.14% and c by 0.72%.", "The integral of the spin density's size, which is 0.07 μB per atom, changes by −10.55% when squeezed and by +11.98% when stretched, so d ln m/d ln V is 5.63. The net moment changes by −0.050 and +0.085 μB per formula unit.", "The remaining notes are on the crystal's structure and ground state.", "The magnetic order is undecided, since the lowest states are too close to rank with confidence. DFT often gives a metal weak moments that the real one lacks, so this one's may not be real."]}, "run_times": {"this_property": ["r²SCAN relaxation in a fixed cell, 7 runs (12 atoms, 675 k-points, spin-polarised): from 27 s to 53 s (both of those: 3 steps) on 16 vCPUs (Intel Xeon), summing to 4.4 min."]}}